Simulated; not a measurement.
{"material": "Fm-3m ScAs(100) on P4₂/mnm RuO₂(110)", "family": "joints between two conductors", "design": {"substrate": "RuO2", "film": "ScAs", "fit": 1}, "method": "One abrupt interface between two stoichiometric slabs in vacuum, at 0 K, with the film strained to the substrate. Indices are on the axes of each space group's standard setting. Each crystal was relaxed beforehand in r²SCAN+rVV10 in VASP. The learned potential PET-MAD ranked its faces and endings, and with D3 chose the arrangement, and but for magnetic metals and some other magnets set the film's thinning and inner displacements and each slab's far face, which DFT holds as they are. r²SCAN+rVV10 in our DFT code (PAW, 480 eV, dipole correction) relaxed up to 6 Å on each side of the interface, and the same atoms of each slab alone, for up to three pairs of endings. The values are those of the pair with the highest work of separation less the cost of its two cuts, which is the potential's less what the bare slabs gain in DFT.", "check_against_measurements": {"summary": "The works were compared with published values for 30 pairs. The 6 pairs of solid elements, whose values rest on estimated surface energies, were 0.27 J/m² off (root mean square), but the 24 of a metal on a carbide, nitride or boride, mostly measured as liquid drops and then raised by 28% (the median by which the solid metals' calculated surface energies exceed their liquids' measured surface tensions), were 1.3 J/m² too high on average, and their differences hardly beat predicting none (1.15 against 1.26 J/m²). The work functions of 41 faces, nearly all of elements, were 0.31 eV off, and 0.11 eV too low on average. Works between other compounds, and the distance, are unchecked. About a fifth of the library was added after this comparison: most of its magnets, ordered alloys and semimetals, every crystal of over 24 atoms, and those with Pr, Nd or a noble gas.", "properties": {"work of separation": {"bar": "missed, with an error in a change of 1.18 J/m², against a bar of 0.45 and 1.44 for predicting no change", "least_change_taken_as_resolved": "1.45 J/m²"}, "contact potential": {"bar": "missed, with an error in a change of 0.41 eV, against a bar of 0.30 and 0.82 for predicting no change", "least_change_taken_as_resolved": "0.45 eV"}}}, "warnings": ["Nothing tests how far the two crystals would react in time, or whether this interface could be grown. Other faces, endings or oxygen contents can give very different values."], "caution": "Some of these results are doubtful; see the notes after them.", "substrate": {"formula": "RuO2", "space_group": "P4_2/mnm", "lattice_lengths_A": [4.469, 4.469, 3.11], "face": "(110)", "cells_in_the_ending": 1, "outer_planes_before_relaxing": "O, Ru₂O₂ at 1.2 Å, O at 2.5 Å", "on_the_relaxed_bare_face": "each element's outermost atom lies at a depth of 0.0 Å for O and 1.1 Å for Ru", "bare_work_function_eV": 5.49}, "film": {"formula": "ScAs", "space_group": "Fm-3m", "lattice_lengths_A": [5.47, 5.47, 5.47], "face": "(100)", "cells_in_the_ending": 1, "outer_planes_before_relaxing": "ScAs, ScAs at 2.7 Å", "on_the_relaxed_bare_face": "each element's outermost atom lies at a depth of 0.0 Å for As and 0.2 Å for Sc", "note": "The lattice lengths are the unstrained crystal's, and the bare levels the strained film's.", "bare_work_function_eV": 4.32}, "fit": "5 cells of ScAs(100) on 4 of RuO₂(110), with [031] along [1-12], in 78.6 Å² and 146 atoms; the film is strained by +3.3% and +1.7% in the plane and −0.9% along its normal", "values": {"work_of_separation_J_per_m2": 2.17, "shortest_distance_across_A": 2.03, "contact_potential_eV": -1.17}, "standard_errors": {}, "definitions": {"work_of_separation_J_per_m2": "The energy to part the interface into two relaxed slabs, with the film still strained.", "shortest_distance_across_A": "The shortest distance between an atom of the substrate and one of the film.", "contact_potential_eV": "The film's work function less the substrate's, on the bare faces that join."}, "search": ["the learned potential PET-MAD, with D3's dispersion, relaxed 32 placings, and has a work of separation of 2.24 J/m² for this one", "RuO₂ ends, before relaxing and in one cell of its face, in O, Ru₂O₂ at 1.2 Å, O at 2.5 Å", "ScAs ends, before relaxing and in one cell of its face, in ScAs, ScAs at 2.7 Å"], "other_endings": [], "bonding": "shortest distance across 2.03 Å (Sc–O, the film's atom first); contacts within 1.17 times their covalent radii and 0.7 Å of both atoms' shortest: Sc–O 15.3 per nm² at 2.03–2.21 Å, As–Ru 3.8 per nm² at 2.51–2.73 Å, Sc–Ru 6.4 per nm² at 2.57–3.42 Å", "structure": {"cell_A": [[6.22, 6.32, 0.0], [-6.22, 6.32, 0.0], [0.0, 0.0, 38.4]], "symbols": "O Ru Ru O O O O Ru Ru O O O O Ru Ru O O O O Ru Ru O O O O Ru Ru O O O O Ru Ru O O O O Ru Ru O O O O Ru Ru O O O O Ru Ru O O O O Ru Ru O O O O Ru Ru O O O O Ru Ru O O O O Ru Ru O O O O Ru Ru O O O O Ru Ru O O O O Ru Ru O O O Sc As Sc As Sc As Sc As Sc As Sc As Sc As Sc As Sc As Sc As Sc As Sc As Sc As Sc As Sc As Sc As Sc As Sc As Sc As Sc As Sc As Sc As Sc As Sc As Sc As", "substrate_atoms": 96, "positions_from_the_learned_potential_A": [[-3.11, 6.32, 6.94], [3.11, 3.16, 8.21], [-1.56, 6.32, 8.03], [-1.55, 8.28, 8.06], [-1.55, 10.68, 8.06], [-3.11, 6.32, 9.32], [3.11, 3.16, 10.08], [-3.11, 6.32, 11.26], [-1.56, 9.48, 11.29], [4.67, 5.1, 11.28], [-1.55, 7.54, 11.27], [-3.11, 9.48, 12.51], [-3.11, 6.32, 13.21], [3.1, 3.16, 14.43], [-1.54, 6.32, 14.5], [-1.56, 8.26, 14.45], [-1.57, 10.7, 14.43], [-3.09, 6.31, 15.73], [3.07, 3.17, 16.36], [-3.21, 6.35, 17.74], [-1.56, 9.55, 17.5], [4.71, 5.11, 17.5], [-1.59, 7.56, 17.75], [3.14, 3.19, 19.0], [-0.0, 0.0, 6.94], [0.0, 3.16, 8.21], [-4.67, 6.32, 8.03], [1.56, 1.96, 8.06], [1.56, 4.36, 8.06], [-6.22, 6.32, 9.32], [-0.0, 3.16, 10.08], [0.0, 0.0, 11.26], [1.55, 3.16, 11.29], [1.56, 5.1, 11.28], [-4.66, 7.54, 11.27], [-0.0, 3.16, 12.51], [0.0, 0.0, 13.21], [0.0, 3.16, 14.42], [-4.64, 6.31, 14.44], [1.56, 1.93, 14.44], [1.55, 4.39, 14.44], [-6.21, 6.31, 15.59], [0.01, 3.18, 16.36], [6.2, 6.33, 17.46], [1.53, 3.11, 17.55], [1.59, 5.07, 17.89], [-4.73, 7.54, 17.56], [-0.07, 3.27, 19.18], [-0.0, 6.32, 6.94], [0.0, 9.48, 8.21], [1.55, 6.32, 8.03], [1.56, 8.28, 8.06], [1.56, 10.68, 8.06], [0.0, 6.32, 9.32], [-0.0, 9.48, 10.08], [0.0, 6.32, 11.26], [1.55, 9.48, 11.29], [-4.66, 5.1, 11.28], [1.56, 7.54, 11.27], [-0.0, 9.48, 12.51], [0.0, 6.32, 13.21], [-0.0, 9.48, 14.41], [1.54, 6.33, 14.48], [1.55, 8.26, 14.45], [1.56, 10.7, 14.43], [0.0, 6.31, 15.79], [-0.02, 9.49, 16.31], [0.01, 6.33, 17.79], [1.55, 9.57, 17.48], [-4.73, 5.13, 17.59], [1.6, 7.57, 17.73], [0.03, 9.4, 18.83], [3.11, 6.32, 6.94], [-3.11, 3.16, 8.21], [4.66, 6.32, 8.03], [-1.55, 1.96, 8.06], [-1.55, 4.36, 8.06], [3.11, 6.32, 9.32], [3.11, 9.48, 10.08], [3.11, 6.32, 11.26], [-1.56, 3.16, 11.29], [-1.55, 5.1, 11.28], [4.67, 7.54, 11.27], [3.11, 9.48, 12.51], [3.11, 6.32, 13.21], [-3.1, 3.16, 14.42], [4.64, 6.32, 14.43], [-1.55, 1.94, 14.44], [-1.54, 4.39, 14.44], [3.09, 6.33, 15.69], [-3.07, 3.2, 16.34], [3.19, 6.32, 17.68], [-1.53, 3.13, 17.55], [-1.59, 5.1, 17.86], [4.71, 7.55, 17.53], [-3.15, 3.25, 18.88], [-0.78, 8.69, 31.29], [0.47, 6.16, 31.46], [0.47, 6.16, 28.7], [-0.77, 8.69, 28.67], [-0.77, 8.68, 25.98], [0.47, 6.16, 25.98], [0.35, 6.01, 23.18], [-0.94, 8.55, 23.38], [-1.64, 8.23, 19.71], [0.08, 6.29, 20.49], [2.96, 7.43, 31.29], [4.21, 4.89, 31.46], [4.21, 4.9, 28.7], [2.96, 7.42, 28.67], [2.96, 7.42, 25.98], [4.21, 4.89, 25.98], [4.12, 4.81, 23.25], [2.8, 7.34, 23.33], [1.67, 8.28, 19.68], [3.81, 6.03, 20.11], [-2.02, 4.9, 31.29], [-0.77, 2.37, 31.46], [-0.77, 2.37, 28.7], [-2.02, 4.89, 28.67], [-2.01, 4.89, 25.98], [-0.77, 2.37, 25.98], [-0.71, 2.43, 23.4], [-2.06, 4.8, 23.24], [-1.77, 4.44, 19.82], [3.94, 8.13, 21.34], [1.71, 3.64, 31.29], [-3.26, 7.42, 31.46], [-3.26, 7.42, 28.7], [1.72, 3.63, 28.67], [1.72, 3.63, 25.98], [-3.26, 7.42, 25.98], [-3.36, 7.27, 23.09], [1.71, 3.58, 22.99], [1.59, 4.22, 19.86], [-3.61, 6.49, 20.37], [-5.75, 6.16, 31.29], [1.72, 9.95, 31.46], [1.72, 9.95, 28.7], [-5.75, 6.16, 28.67], [-5.75, 6.16, 25.98], [1.72, 9.95, 25.98], [1.74, 9.92, 23.35], [-5.83, 6.2, 23.38], [0.11, 12.32, 20.85], [-0.17, 9.72, 21.44]], "relaxed_positions_A": [[-3.11, 6.32, 6.94], [3.11, 3.16, 8.21], [-1.56, 6.32, 8.03], [-1.55, 8.28, 8.06], [-1.55, 10.68, 8.06], [-3.11, 6.32, 9.32], [3.11, 3.16, 10.08], [-3.11, 6.32, 11.26], [-1.56, 9.48, 11.29], [4.67, 5.1, 11.28], [-1.55, 7.54, 11.27], [-3.11, 9.48, 12.51], [-3.11, 6.32, 13.21], [3.1, 3.16, 14.41], [-1.55, 6.32, 14.51], [-1.56, 8.25, 14.44], [-1.57, 10.71, 14.42], [-3.1, 6.31, 15.74], [3.08, 3.16, 16.33], [-3.19, 6.34, 17.76], [-1.56, 9.54, 17.46], [4.69, 5.09, 17.49], [-1.58, 7.57, 17.74], [3.14, 3.18, 18.95], [-0.0, 0.0, 6.94], [0.0, 3.16, 8.21], [-4.67, 6.32, 8.03], [1.56, 1.96, 8.06], [1.56, 4.36, 8.06], [-6.22, 6.32, 9.32], [-0.0, 3.16, 10.08], [0.0, 0.0, 11.26], [1.55, 3.16, 11.29], [1.56, 5.1, 11.28], [-4.66, 7.54, 11.27], [0.0, 3.16, 12.51], [0.0, 0.0, 13.21], [-0.0, 3.16, 14.41], [-4.64, 6.32, 14.46], [1.56, 1.93, 14.43], [1.55, 4.39, 14.43], [-6.21, 6.32, 15.62], [0.0, 3.18, 16.34], [6.18, 6.34, 17.52], [1.53, 3.11, 17.51], [1.59, 5.07, 17.84], [-4.73, 7.54, 17.6], [-0.04, 3.31, 19.13], [-0.0, 6.32, 6.94], [0.0, 9.48, 8.21], [1.55, 6.32, 8.03], [1.56, 8.28, 8.06], [1.56, 10.68, 8.06], [0.0, 6.32, 9.32], [-0.0, 9.48, 10.08], [0.0, 6.32, 11.26], [1.55, 9.48, 11.29], [-4.66, 5.1, 11.28], [1.56, 7.54, 11.27], [0.0, 9.48, 12.51], [0.0, 6.32, 13.21], [-0.0, 9.48, 14.4], [1.54, 6.32, 14.49], [1.55, 8.25, 14.44], [1.56, 10.71, 14.42], [-0.0, 6.32, 15.79], [-0.01, 9.49, 16.29], [0.01, 6.32, 17.81], [1.55, 9.57, 17.45], [-4.73, 5.12, 17.62], [1.6, 7.58, 17.73], [0.03, 9.38, 18.82], [3.11, 6.32, 6.94], [-3.11, 3.16, 8.21], [4.66, 6.32, 8.03], [-1.55, 1.96, 8.06], [-1.55, 4.36, 8.06], [3.11, 6.32, 9.32], [3.11, 9.48, 10.08], [3.11, 6.32, 11.26], [-1.56, 3.16, 11.29], [-1.55, 5.1, 11.28], [4.67, 7.54, 11.27], [3.11, 9.48, 12.51], [3.11, 6.32, 13.21], [-3.1, 3.16, 14.4], [4.65, 6.32, 14.44], [-1.56, 1.93, 14.43], [-1.55, 4.4, 14.43], [3.09, 6.32, 15.69], [-3.08, 3.21, 16.32], [3.17, 6.33, 17.68], [-1.54, 3.14, 17.51], [-1.59, 5.09, 17.84], [4.68, 7.57, 17.53], [-3.14, 3.23, 18.86], [-0.73, 8.67, 31.37], [0.52, 6.14, 31.55], [0.52, 6.14, 28.79], [-0.73, 8.67, 28.76], [-0.73, 8.66, 26.07], [0.52, 6.14, 26.07], [0.4, 5.97, 23.22], [-0.86, 8.52, 23.43], [-1.64, 8.23, 19.7], [0.1, 6.29, 20.54], [3.0, 7.41, 31.37], [4.25, 4.87, 31.55], [4.25, 4.88, 28.79], [3.0, 7.4, 28.76], [3.01, 7.4, 26.07], [4.25, 4.87, 26.07], [4.17, 4.77, 23.34], [2.88, 7.36, 23.37], [1.67, 8.3, 19.68], [3.91, 6.04, 20.06], [-1.97, 4.88, 31.37], [-0.73, 2.35, 31.55], [-0.72, 2.35, 28.79], [-1.97, 4.87, 28.76], [-1.97, 4.87, 26.07], [-0.73, 2.35, 26.07], [-0.69, 2.39, 23.48], [-2.02, 4.78, 23.31], [-1.72, 4.39, 19.82], [4.0, 8.1, 21.33], [1.76, 3.62, 31.37], [-3.21, 7.4, 31.55], [-3.21, 7.4, 28.79], [1.76, 3.61, 28.76], [1.76, 3.61, 26.07], [-3.21, 7.4, 26.07], [-3.32, 7.26, 23.17], [1.74, 3.54, 23.07], [1.63, 4.23, 19.83], [-3.58, 6.49, 20.39], [-5.71, 6.14, 31.37], [1.76, 9.93, 31.55], [1.76, 9.93, 28.79], [-5.7, 6.14, 28.76], [-5.7, 6.14, 26.07], [1.76, 9.93, 26.07], [1.76, 9.93, 23.44], [-5.8, 6.17, 23.46], [0.16, 12.28, 20.91], [-0.15, 9.68, 21.49]], "largest_force_eV_per_A": 0.06}, "notes_on_the_results": {"warnings": ["ScAs has few states at its Fermi level, which its faces, strain or doping can therefore move, and it's calculated without spin–orbit coupling.", "The joined cell has rearranged, moving an atom of As in ScAs by 2.1 Å, and another search could end elsewhere."]}, "run_times": ["structure search with the learned potential PET-MAD and D3 (146 atoms): 394 s on 16 vCPUs (AMD EPYC).", "r²SCAN+rVV10 relaxation of a slab in our DFT code, 3 runs (50 to 146 atoms): 29 to 303 s each on 16 vCPUs (AMD EPYC).", "r²SCAN+rVV10 single point of a slab in our DFT code (146 atoms): 458 s on 60 vCPUs (AMD EPYC).", "r²SCAN+rVV10 single point of a slab in our DFT code, 2 runs (50 to 96 atoms): 80 to 248 s each on 16 vCPUs (AMD EPYC, Intel Xeon)."]}